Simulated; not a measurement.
{"formula": "CsErS2", "space_group": "P6_3/mmc", "property": "barrier to an ion's migration", "of": {"ion": "S", "charge": -2, "mechanism": "vacancy", "path": "the easiest that leads in all three directions"}, "method": {"name": "r²SCAN+rVV10 in a supercell, on paths from nudged elastic bands in the learned potential PET-OMat", "program": "Our DFT code, with UPET 0.3.1 and ASE 3.30 for the paths", "known_error": "For doubly charged ions in crystals without moments we have compared only four barriers with measurements, which plain r²SCAN missed by 0.1 to 0.3 eV, three of them too low; the highest of those barriers is about 2.7 eV."}, "notes": ["The barrier is the least energy, above the lowest form of one isolated vacancy, at which the hops that were found join into one network in three directions. The energy to make the vacancy, its binding to other defects, and zero-point motion are left out.", "The supercell has 72 atoms and repeats every 12.0 Å, with the crystal's lattice held. The vacancy is made by removing S²⁻, against a uniform background charge, so no polaron goes with it.", "The potential's own figures and the size corrections come from structures that the learned potential PET-OMat relaxed and DFT didn't. The potential was trained on PBE, and has no notion of charge.", "Each energy has its own size correction, for the strain between the defect and its periodic copies, which the potential finds in a cell of 216 atoms.", "The search follows a limited number of forms and hops, and can miss a lower path.", "Fixed settings of the search for hops, unless a run says otherwise: BFGS relaxes the defect's forms to 0.015 eV/Å or for 150 steps, whichever comes first. Each hop is first relaxed halfway along, in up to 5 of the roomiest ways past the atoms in between. Only hops that may bear on a barrier, and a few more, get a band, by one of those ways. Another way gets one only if its middle lies below that band's top, so a lower way can be missed. A band starts with 5 to 9 images between its ends, and has springs of 1 eV/Å² and the improved tangent. FIRE moves it to 0.3 eV/Å or for 25 steps, and then, with its top image climbing and looser limits for the others, to 0.04 eV/Å or for 80 steps. A band that passes a resting place is split there. A top image that hasn't settled is then moved on its own, by BFGS. A hop is given up if its ends relax to other places, if over 0.12 eV/Å is left on its top image, or if an atom jumps over 2.2 Å between images. In a larger cell BFGS relaxes each form and saddle to 0.01 eV/Å or for 110 steps, with a saddle kept from moving along its unstable mode, or along its band if none is found. It counts as lost there if its fastest atom's distance to one of its 4 nearest neighbours changes by over 0.3 Å. Any band still running 120 minutes into the search is stopped, and so is any relaxation at 180 minutes.", "Fixed settings of the denser bands in PET-OMat: up to 12 hops that still have no saddle, and may decide the easiest path or the barrier that was asked for, get such bands from two starts, and keep the lower. Those have 7 to 35 images between their ends, whatever number the run has set, and springs of 5 eV/Å². FIRE moves them whole for up to 250 steps, and only then do their top images climb, by BFGS. They are given up 220 minutes into the search, and in this potential the search's other two limits on time are 180 minutes longer than usual.", "Fixed settings of DFT's correction of a hop: it takes up to 10 quasi-Newton steps, which start from the potential's force constants and move no atom over 0.2 Å. They end once the next is predicted to change the energy by under 0.02 eV, or 0.06 after the last that is allowed, and that change is added. A saddle whose first forces reach 0.15 eV/Å (rms) is also tested by a step off it, if any step is left.", "The remaining notes are on the crystal's structure and ground state.", "Er is calculated as trivalent, with its 4f electrons held in the core, so their moment and levels are left out. Its PAW file is pslibrary's, regenerated with an added f projector that was set by agreement with VASP.", "The gap in r²SCAN+rVV10 is usually too narrow, but the 4f levels that are left out, above all Pr's and Tb's, can really lie inside a wide gap, and make the real one narrower still."], "structure": {"cell": {"a": 4.014, "c": 15.987}, "sites": [["Cs", "2c", "1/3", "2/3", 0.25], ["Er", "2a", 0, 0, 0], ["S", "4f", "1/3", "2/3", 0.5909]], "relaxed_in": "r²SCAN+rVV10", "starting_structure": "a calculated one from the Open Quantum Materials Database"}, "values": {"barrier_in_all_three_directions_eV": 3.68, "hops_calculated_in_DFT": [{"between": "two S sites", "length_Å": 5.09, "direction": "along c", "saddle_above_the_lowest_form_eV": 3.68}], "neighbours_of_the_moving_ion": {"at_the_limiting_saddle": "3 Cs at 2.91 to 2.95 Å", "nearest_other_atom_there": "Cs at 4.15 Å", "nearest_Cs_there_had_they_not_moved": "2.11 to 2.60 Å", "nearest_Cs_when_it_is_on_its_lattice_site": "3 at 3.44 Å"}, "size_correction_in_the_barrier_eV": -0.29, "by_the_learned_potential_alone": {"barrier_in_all_three_directions_eV": 3.47, "energies_along_the_limiting_hop_without_size_correction_eV": [0.02, 0.17, 0.78, 2.12, 3.4, 3.76, 3.08, 1.72, 0.64, 0.13, 0.01], "limiting_hop_bows_by_Å": 0.5}}, "ground_state": {"method": "r²SCAN+rVV10", "program": "our DFT code", "energy_above_hull_meV_per_atom": 0, "magnetic_order_without_4f_moments": "none"}, "notes_on_the_results": {"notes": ["The path also needs 1 other kind of hop, with a lower saddle, which this calculation left to the potential.", "On the potential's vacancy and saddle, r²SCAN+rVV10 found forces of 0.15 eV/Å (rms). Relaxing them in r²SCAN+rVV10 moved atoms by up to 0.31 Å. That took 2 steps for the vacancy and 2 steps for the saddle.", "Of 4 candidate hops, the potential has a finished band for each. With no correction for the cell's size, it has the limiting hop's top at 3.76 eV. The lowest hops that this calculation left to the potential are one of 3.72 Å along ⟨2 −2 1⟩, with its top at 1.36 eV; one of 4.01 Å along a, at 1.72 eV; one of 5.47 Å, at 6.02 eV by a path that bows 2.1 Å.", "The easiest path, which crosses the crystal in the ab plane, takes 1.35 eV without a size correction, by a calculation that rests partly on structures which only the potential relaxed.", "The potential's own barrier is rough, as any over 3 eV is, since a potential learns few cells that are so squeezed. To the potential this lattice is squeezed, with a mean pressure of 1.4 GPa, which can shift its own values.", "In the supercell the potential has 1.36 eV for the saddle that limits its own easiest path, and on the same structures, with no atom moved, a second potential, MACE-MPA-0, has 1.47 eV."]}, "run_times": {"this_property": ["The learned potential PET-OMat, relaxations and nudged elastic bands for a vacancy's hops, then single points of the smaller cell in MACE-MPA-0 (71 atoms, at least 4 paths, minima and saddles relaxed again with 215 atoms): 5.0 min on 16 vCPUs (AMD EPYC).", "The learned potential PET-OMat, finite-difference Hessian to precondition DFT's steps, 2 runs (71 atoms): 37 to 39 s each on 4 vCPUs (AMD EPYC).", "Our DFT code, r²SCAN+rVV10 single point, 6 runs (71 atoms, 1 k-point, charged cell): 13 to 41 s each on 16 vCPUs, summing to 2.3 min.", "Together these used 2.0 vCPU-hours."]}}